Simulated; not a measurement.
{"formula": "C14H10MnN6O4", "space_group": "Cc", "property": "band gap", "method": {"name": "HSE06, without phonons or spin–orbit coupling", "program": "dft", "known_error": "In our tests on eight chalcogenides of divalent manganese, HSE06 missed the measured gap by 0.3 eV on average, and was about 1 eV too narrow in the one oxide."}, "notes": ["Excitations within a partly filled d shell can absorb light far below this gap.", "Coordinates of k are in the reciprocal axes of the conventional cell.", "The remaining notes are on the crystal's structure and ground state.", "r²SCAN+rVV10 can choose the wrong magnetic order, or give one to a crystal that really has none."], "values": {"band_gap_eV": 3.6, "gap_type": "indirect, but nearly direct", "valence_top_at": "zone-boundary point k = (1, 0, 0)", "conduction_bottom_at": "zone-boundary point k = (1, 0, −0.5)", "least_direct_gap_eV": 3.61, "least_direct_gap_at": "zone-boundary point k = (1, 0, −0.5)"}, "structure": {"cell": {"a": 14.451, "b": 12.419, "c": 9.311, "beta": 108.78}, "sites": [["Mn", "4a", -0.0004, 0.1297, -0.0024], ["C", "4a", 0, 0.4025, 0.8093], ["C", "4a", 0.0109, 0.503, 0.7539], ["C", "4a", 0.0519, 0.0188, 0.2933], ["C", "4a", 0.0824, 0.3593, 0.918], ["C", "4a", 0.1002, 0.4401, 0.3053], ["C", "4a", 0.1713, 0.4159, 0.9682], ["C", "4a", 0.1821, 0.4819, 0.4127], ["C", "4a", 0.2342, 0.1223, 0.7016], ["C", "4a", 0.2759, 0.1731, 0.6034], ["C", "4a", 0.2812, 0.1377, 0.8548], ["C", "4a", 0.3616, 0.2351, 0.657], ["C", "4a", 0.3663, 0.2013, 0.9092], ["C", "4a", 0.4082, 0.2505, 0.8124], ["C", "4a", 0.4587, 0.4609, 0.1918], ["O", "4a", 0.0837, 0.0955, 0.2334], ["O", "4a", 0.0889, 0.0133, 0.9263], ["O", "4a", 0.4243, 0.3883, 0.2553], ["O", "4a", 0.4243, 0.49, 0.0571], ["N", "4a", 0.0964, 0.2633, 0.9948], ["N", "4a", 0.1862, 0.2587, 0.0868], ["N", "4a", 0.2317, 0.349, 0.0726], ["N", "4a", 0.2532, 0.1765, 0.4496], ["N", "4a", 0.3184, 0.2342, 0.4097], ["N", "4a", 0.3842, 0.2697, 0.5324], ["H", "4a", 0.1043, 0.3608, 0.259], ["H", "4a", 0.17, 0.0724, 0.6583], ["H", "4a", 0.1938, 0.1446, 0.3658], ["H", "4a", 0.251, 0.4393, 0.4507], ["H", "4a", 0.2513, 0.1005, 0.9357], ["H", "4a", 0.3038, 0.3597, 0.1394], ["H", "4a", 0.4001, 0.2113, 0.0304], ["H", "4a", 0.4313, 0.1409, 0.2727], ["H", "4a", 0.4493, 0.0399, 0.6689], ["H", "4a", 0.4745, 0.2975, 0.8548]], "relaxed_in": "r²SCAN+rVV10", "starting_structure": "a measured one from the Crystallography Open Database"}, "ground_state": {"method": "r²SCAN+rVV10", "program": "dft", "energy_above_hull_meV_per_atom": 244, "band_gap_eV": 1.84, "magnetic_order": "antiferromagnetic"}, "run_times": {"this_property": ["HSE06 single point with band energies (70 atoms, 9 k-points, bands at 5 k-points, spin-polarised): 84 s on 32 vCPUs (AMD EPYC)."]}}